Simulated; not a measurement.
{"formula": "MgNi11", "space_group": "C2/m", "property": "magnetocrystalline anisotropy and orbital moments", "method": {"name": "r²SCAN with spin–orbit coupling, in the projected form, by second variation, summed by tetrahedra, without the spins' canting", "program": "dft", "known_error": "On 20 ferromagnetic metals in our tests, given their measured structures and orders, it had the measured easy direction for 16 and the anisotropy constant within a factor of two for 10, but another order can reverse its sign. r²SCAN has no unique form for spins that can tilt. On 60 random magnets with small cells, in the DFT code but with smearing, older PAW data and coarser k-meshes, the spin–orbit part in its multicollinear form, which we trust less, differed from the projected form's by a median of 21%, and had the other sign for 6."}, "notes": ["The anisotropy is for 0 K, and includes the dipolar energy. We haven't tested the orbital moments against measurements.", "An element's sites are numbered as they come in the structure.", "The remaining notes are on the crystal's structure and ground state.", "r²SCAN can give a metal moments that are too large, or that the real one lacks, and can choose the wrong order."], "caution": "Some of these results are doubtful; see the notes after them.", "values": {"anisotropy_constant_MJ_per_m3": 0.051, "anisotropy_energy_meV_per_magnetic_atom": 0.0037, "easy_axis": "b", "hard_axis": "[0.60 0 1]", "direction_is_clear_of_the_k_point_error": false, "spin_magnetisation_T": 0.64, "orbital_moments_μB": {"spins along b": {"Ni1": 0.045, "Ni2": 0.039, "Ni3": 0.055, "Ni4": 0.047, "Ni5": 0.048}, "spins along [1 0 −0.21]": {"Ni1": 0.038, "Ni2": 0.045, "Ni3": 0.053, "Ni4": 0.047, "Ni5": 0.047}}}, "structure": {"cell": {"a": 8.613, "b": 4.97, "c": 7.457, "beta": 125.21}, "sites": [["Mg", "2a", 0, 0, 0], ["Ni", "2b", 0, 0.5, 0], ["Ni", "4e", 0.25, 0.25, 0], ["Ni", "4i", 0.1687, 0, 0.6711], ["Ni", "4i", 0.3367, 0, 0.3333], ["Ni", "8j", 0.0853, 0.2534, 0.3403]], "relaxed_in": "r²SCAN", "starting_structure": "a calculated one from the Open Quantum Materials Database"}, "ground_state": {"method": "r²SCAN", "program": "dft", "energy_above_hull_meV_per_atom": 43, "magnetic_order": "ferromagnetic"}, "notes_on_the_results": {"notes": ["Spin–orbit coupling is added to the collinear state by second variation. In r²SCAN the spin moments within atomic spheres are Mg −0.04, Ni1 0.68, Ni2 0.68, Ni3 0.81, Ni4 0.73, Ni5 0.74 μB.", "The easiest direction comes out as b. Spins along [1 0 −0.21] cost 0.0037 meV per magnetic atom more, and along [0.60 0 1], the hardest, 0.0125. The barrier between the first two is K = 0.051 MJ/m³, to within about 0.038 from the k-points and how they are summed. K is too near its error, so which direction is easier isn't settled.", "In meV per magnetic atom, the energy along [1 0 −0.21] less that along b is made of +0.0031 from spin–orbit coupling in second variation with smearing, +0.0006 from removing the smearing and +0.0000 from the dipolar fields between the atoms (without a sample's shape). Half the change in each element's spin–orbit energy is Mg +0.0000, Ni +0.0031. That splits what two elements cause together equally between them, and would add up to the first part if second order were exact.", "Orbital moments are means over a site's atoms, projected on orthogonalised (Löwdin) atomic orbitals, in second variation, and positive where parallel to the atom's spin.", "The anisotropy field 2|K|/M would be 0.198 T and the hardness 0.39, but no field, magnetic hardness or energy product is given as a value, since K's sign isn't settled.", "The dipolar part is summed over the spin density of the run without spin–orbit coupling. It leaves out each atom's field on itself, taking an atom to be all the points that lie nearest to it.", "In its projected form, r²SCAN sees the spin density only along the direction that is being tested, so a tilt of the spins away from that direction has no exchange field. Symmetry lets the spins cant when they lie along some of these directions. The projected form leaves out the energy of that canting, which can exceed the whole anisotropy, and reverse its sign.", "The finest k-mesh has 2,560 points. The directions' energies are summed on it by tetrahedra, which have no smearing but converge more slowly with the k-mesh. The density, the spin and orbital moments and the elements' shares have a Gaussian smearing of 0.1 eV. The PAW data and the cutoff, of 528 eV, are the defaults of the DFT code."]}, "run_times": {"this_property": ["r²SCAN single point (12 atoms, 320 k-points, spin-polarised): 39 s on 8 vCPUs (Intel Xeon).", "NumPy and SciPy, dipolar sum over the spin density: 5 s on 8 vCPUs (Intel Xeon).", "r²SCAN single point with force-theorem magnetic anisotropy, continued from the converged state (12 atoms, 320 k-points, 2,560-point k-mesh for the non-self-consistent bands, spin-polarised): 6.1 min on 8 vCPUs (Intel Xeon).", "Together these used 55 vCPU-minutes."]}}